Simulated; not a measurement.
{"formula": "BaAuSF", "space_group": "Cmme", "property": "point defect", "of": {"defect": "Eu on Ba's site"}, "method": {"name": "HSE06 supercell at one k-point, with the atoms held where r²SCAN left them after a search in PBEsol, and corrected for its size", "program": "VASP 6.6.1, with our DFT code for the band gap and the permittivities, and pydefect 0.10.1 for the correction", "known_error": "Levels of a 4f shell weren't checked against measurement, but in r²SCAN Eu's lay 1.1 and 2.9 eV nearer the valence band, in two crystals, than an empirical model of spectra puts them."}, "notes": ["Charges from +1 to −1 were calculated, in a supercell of 48 atoms whose images lie 9.9 Å apart. There, at one mean-value k-point, away from Γ, VASP relaxed ten defect structures with PBEsol, and then, with r²SCAN, the best at each charge that the defect held. A relaxation stops, often at its first step in the second functional, once it is predicted to gain under 4 meV more in the first or 8 meV in the second, and that gain is counted. One that runs out of steps may have up to 50 meV left. The size correction (after Kumagai and Oba) uses a static permittivity of 10.0 to 11.9 by axis.", "Each charge's spin was set by Hund's rule.", "The remaining notes are on the crystal's structure and ground state.", "In our tests on compounds of Rh, Ir, Pd, Pt or Au with oxygen or a halogen, the gap in r²SCAN was typically 30 to 50% narrower than HSE06's, which may itself be too wide.", "With spin–orbit coupling a gap in r²SCAN is usually too narrow, so it needn't be nearer the real one than the gap without."], "caution": "Some of these results are doubtful; see the notes after them.", "structure": {"cell": {"a": 6.247, "b": 6.217, "c": 9.185}, "sites": [["Ba", "4g", 0, 0.25, 0.3389], ["Au", "4e", 0.25, 0.25, 0], ["S", "4g", 0, 0.25, 0.8078], ["F", "4b", 0.25, 0, 0.5]], "relaxed_in": "r²SCAN", "starting_structure": "a guess, made by putting other elements into another crystal's structure, and relaxing or resizing it with learned potentials"}, "values": {"stable_charges": null, "transition_levels": null}, "ground_state": {"method": "r²SCAN", "program": "our DFT code", "energy_above_hull_meV_per_atom": 0, "magnetic_order": "none"}, "notes_on_the_results": {"notes": ["VASP then ran HSE06 on three of the defect's structures and on the perfect cell, with the atoms held. Those are the states that were stable in r²SCAN or might become so, with any other spin that lay lowest in PBEsol but that neither of the two could hold, and the hybrid hasn't tested any other charge. The valence-band top is the perfect cell's highest level, moved by r²SCAN's step from its k-point to the true top, and the gap of 2.4 eV is HSE06's by our DFT code. These values leave out spin–orbit coupling, which narrows the ground state's gap by 0.19 eV.", "Its levels in HSE06 aren't settled, since not every run finished soundly.", "Counting from the valence-band top, the study from r²SCAN's energies, in the same gap, has no level in the gap.", "These further numbers aren't settled. By HSE06's own states, at 0 and −1, the charge is 0 throughout the gap."]}, "run_times": {"this_property": ["Our DFT code, HSE06 single point with band energies (8 atoms, 75 k-points, bands at 2 k-points): 29 s on 16 vCPUs (AMD EPYC).", "Our DFT code, r²SCAN single point with band energies (8 atoms, 128 k-points, bands at 4 k-points): 15 s on 4 vCPUs (Intel Xeon).", "Our DFT code, r²SCAN DFPT Γ-point phonons, permittivity and Born charges with their ground state (8 atoms, 72 k-points, further k-points of its own for the field's response): 55 s on 16 vCPUs (AMD EPYC).", "pydefect, finite-size charge corrections, 11 runs: 2 s each on 4 vCPUs, summing to 22 s.", "Its runs, timed or not, include those on the perfect crystal, and the semilocal search for the defect's structures."]}}